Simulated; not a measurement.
{"formula": "CdAl4As4Se", "space_group": "R3m", "property": "refractive index and optical absorption", "method": {"name": "r²SCAN by independent particles, moved to HSE06's gap, without excitons, local fields, phonons or spin–orbit coupling", "program": "dft", "known_error": "In our tests on 54 crystals with direct gaps over 1.2 eV, it missed the refractive index measured below the gap by 3% on average, while Abbe numbers were about a quarter too high, and absorption near the edge was often only half the measured."}, "notes": ["The onsets share the error of HSE06's gap. In our tests on 150 semiconductors to which it gave 1 to 4 eV, HSE06 missed the measured gap by 0.3 eV on average, and was up to about 1 eV too narrow in ionic ones.", "The remaining notes are on the crystal's structure and ground state.", "The gap in r²SCAN is typically 20 to 30% too narrow, by our tests."], "caution": "Some of these results are doubtful; see the notes after them.", "values": {"refractive_index_at_long_wavelengths": 2.78, "electronic_permittivity": 7.74, "refractive_index_at_589_nm": 3.05, "refractive_index_at_589_nm_by_polarisation": {"across c": 3.03, "along c": 3.1}, "birefringence_at_long_wavelengths": 0.048, "birefringence_at_589_nm": 0.068, "abbe_number": null, "onset_of_direct_absorption_at_1_per_μm_eV": 2.48, "onset_above_band_gap_eV": 0.24, "onset_of_direct_absorption_at_10_per_μm_eV": 3.36, "direct_absorption_at_589_nm_per_μm": 0, "efficiency_of_an_ideal_solar_cell_0.5_μm_thick_by_direct_absorption_percent": 11.9}, "structure": {"cell": {"a": 4.05, "c": 50.354}, "sites": [["Cd", "3a", 0, 0, 0], ["Al", "3a", 0, 0, 0.1964], ["Al", "3a", 0, 0, 0.4], ["Al", "3a", 0, 0, 0.5944], ["Al", "3a", 0, 0, 0.7982], ["As", "3a", 0, 0, 0.0512], ["As", "3a", 0, 0, 0.2455], ["As", "3a", 0, 0, 0.4491], ["As", "3a", 0, 0, 0.8473], ["Se", "3a", 0, 0, 0.642]], "relaxed_in": "r²SCAN", "starting_structure": "a calculated one, made by putting other elements into a structure from the Materials Project or the Crystallography Open Database and relaxing it with the learned potential PET-OMat"}, "ground_state": {"method": "r²SCAN", "program": "dft", "energy_above_hull_meV_per_atom": 11, "magnetic_order": "none"}, "notes_on_the_results": {"notes": ["Every transition is moved up by 0.29 eV, which makes the least direct gap 2.36 eV, as in HSE06. The band gap in HSE06 is 2.24 eV, and without phonons nothing is absorbed between the two.", "The transition across r²SCAN's least direct gap, at Γ, is allowed: its Kane energy 2|p|²/m is 7.3 eV, as a mean over polarisations (11 across c and 0.00 along c). That is summed over the 2 transitions within about 0.03 eV of the lowest. Another strong transition lies only 0.15 eV higher, and isn't counted.", "Some polarisation reaches 1 per μm at 2.43 eV, and at 2.52 eV all of them do, a spread of 0.10 eV. By axis, it is first reached at 2.43 eV across c and 2.52 eV along c.", "Up to 9 eV, the mean ε₂, smoothed, has a peak of 22 at 5.0 eV.", "The mean index rises by 0.2820 from 656 to 486 nm, for an Abbe number of 7.3, which doesn't count, since the crystal absorbs at or near those wavelengths.", "Sunlight (AM1.5G) offers 10.0 mA/cm² above the band gap of 2.24 eV, of which a film 500 nm thick on a mirror, with no reflection at its front, absorbs 6.7. With only the radiative loss of a perfect absorber with that gap, a film's efficiency would be 11.9%.", "Spin–orbit coupling, which is left out, narrows the band gap by 0.10 eV, and may move the onsets by as much."]}, "run_times": {"this_property": ["HSE06 single point with band energies (10 atoms, 49 k-points, bands at 1 k-point): 44 s on 16 vCPUs (Intel Xeon).", "r²SCAN single point with independent-particle optics, 2 runs (10 atoms, 100 k-points): 10 s (1 k-point for the optics, 18 empty bands) and 1.8 min (45 empty bands) on 4 vCPUs (AMD EPYC).", "Together these used 20 vCPU-minutes."]}}